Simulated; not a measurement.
{"formula": "CuAs2O6", "space_group": "C2/m", "property": "lattice thermal conductivity", "of": {"temperature_K": 600}, "method": {"name": "the phonons' Boltzmann equation with three-phonon, four-phonon and isotope scattering but none by spins, and wave-like tunnelling between branches, on forces from r²SCAN", "program": "The DFT code, phono3py 4.13 and FourPhonon 1.3, with our own scripts for the force constants", "known_error": "In our test of r²SCAN near 300 K on 44 crystals that are bonded in three dimensions, it lay typically 13% above single crystals' measured values and 50% above polycrystals', and one in ten was off by a factor of 2. None of those was a metal or a magnet, or held hydrogen."}, "notes": ["The crystal is taken as perfectly ordered, and any mixing of its elements on one kind of site, as in a solid solution, would usually lower the conductivity, and greatly if their masses differ widely.", "The conductivity is a mean over directions, for the perfect lattice as it is at 0 K, whether or not that survives to this temperature.", "The force constants were fitted to the forces in 78 randomly displaced supercells, with Born charges found by perturbation theory with PBEsol+U, on the crystal as relaxed in that, with a U of 7 eV on Cu.", "The forces are those of the antiferromagnetic state that was calculated, at 0 K. Heat that the spins carry is left out, and so is their scattering of phonons. That scattering would lower the lattice's part, above all where the spins are disordered. In our test at 300 K, MnF₂, MnO and MnTe, and NiO and Fe₂O₃ with a U, came out at 0.7 to 1.4 times their measured conductivities, but Cr₂O₃ at 3.4 times.", "The strongest bonds set the cubic forces' share, which says little of a loosely held atom.", "The carriers' medians are weighted by the heat that each mode carries, and that of the free path needn't be the product of the other two. These medians follow whichever modes still carry the heat, so more scattering can raise them.", "The carriers' speed along a direction is only its part that way, and the figures that name no direction are of the mean.", "Branches are counted from the lowest at each wavevector.", "The phonons' mesh has 990 wavevectors, and a listed mode's share of the heat is that of all its equivalent wavevectors together. The modes nearest Γ also stand for the longer waves that the mesh misses, so their shares, and those of the lowest frequencies, depend on the mesh.", "Tunnelling between branches is in the conductivity, and is left out of the shares of the heat and of the medians.", "An element's sites are numbered in the order in which the structure lists them.", "The heat capacity and the diffusivity too are the vibrations' alone.", "Wavevectors q are in the reciprocal axes of the conventional cell.", "The remaining notes are on the crystal's structure and ground state.", "r²SCAN can choose the wrong magnetic order, or give one to a crystal that really has none."], "caution": "The crystal's structure or ground state is in some doubt; see the notes after the results.", "structure": {"cell": {"a": 4.89, "b": 8.124, "c": 4.526, "beta": 96.08}, "sites": [["Cu", "2a", 0, 0, 0], ["As", "4h", 0, 0.334, 0.5], ["O", "4i", 0.3878, 0, 0.7229], ["O", "8j", 0.1623, 0.1807, 0.2749]], "relaxed_in": "r²SCAN", "starting_structure": "a calculated one, made by putting other elements into a structure from the Materials Project or the Crystallography Open Database and relaxing it with the learned potential PET-OMat"}, "values": {"conductivity_W_per_m_K": 7.1, "conductivity_by_axis_W_per_m_K": {"a": 8.6, "b": 8.2, "c": 4.4}, "principal_conductivities_W_per_m_K": [4.3, 8.2, 8.8], "isotopically_pure_conductivity_W_per_m_K": 7.1, "conductivity_in_100_nm_grains_W_per_m_K": 5.6, "conductivity_by_axis_within_one_100_nm_grain_W_per_m_K": {"a": 6.6, "b": 6.6, "c": 3.3}, "frequency_below_which_heat_is_carried_in_100_nm_grains_cm-1": {"50%": 109, "90%": 386}, "percent_of_heat_by_the_lowest_three_branches_in_100_nm_grains": 62, "lattice_thermal_diffusivity_mm2_per_s": 1.9, "isochoric_heat_capacity_MJ_per_m3_K": 3.75, "heat_carriers": {"median_free_path_nm": 16, "median_speed_km_per_s": 3.9, "median_lifetime_ps": 3.9, "percent_of_heat_capacity_that_carries_half_the_heat": 1.3}, "heat_carriers_along_the_best_direction": {"median_speed_km_per_s": 3.2, "median_lifetime_ps": 3.9, "percent_of_heat_capacity_that_carries_half_the_heat": 0.85}, "heat_carriers_along_the_worst_direction": {"median_speed_km_per_s": 2.2, "median_lifetime_ps": 5.5, "percent_of_heat_capacity_that_carries_half_the_heat": 0.42}, "frequency_below_which_heat_is_carried_cm-1": {"50%": 90, "90%": 346}, "percent_of_heat_by_frequency_cm-1": {"0 to 50": 17, "50 to 100": 39, "100 to 150": 17, "150 to 200": 7, "200 to 250": 3, "250 to 300": 4, "300 to 350": 2, "350 to 400": 3, "400 to 450": 2, "450 to 500": 1, "over 500": 5}, "percent_of_heat_by_branch": {"1": 17, "2": 29, "3": 23, "4": 9, "5": 2, "6": 1, "7 to 27": 19}, "modes_that_carry_the_most_heat": [{"branch": 3, "at": "q = (1/9, 0, 0)", "equivalent_wavevectors": 2, "frequency_cm-1": 58, "speed_km_per_s": 7.4, "lifetime_ps": 22, "percent_of_heat": 3.1}, {"branch": 3, "at": "q = (0, 0, 1/11)", "equivalent_wavevectors": 2, "frequency_cm-1": 42, "speed_km_per_s": 6.5, "lifetime_ps": 26, "percent_of_heat": 2.4}, {"branch": 3, "at": "q = (0, 1/5, 0)", "equivalent_wavevectors": 2, "frequency_cm-1": 69, "speed_km_per_s": 8.3, "lifetime_ps": 11, "percent_of_heat": 2.3}, {"branch": 3, "at": "q = (0, 1/5, 1/11)", "equivalent_wavevectors": 4, "frequency_cm-1": 71, "speed_km_per_s": 7.9, "lifetime_ps": 6.9, "percent_of_heat": 1.9}, {"branch": 3, "at": "q = (1/9, 0, −1/11)", "equivalent_wavevectors": 2, "frequency_cm-1": 57, "speed_km_per_s": 6.9, "lifetime_ps": 16, "percent_of_heat": 1.8}, {"branch": 2, "at": "q = (1/9, 1/5, 0)", "equivalent_wavevectors": 4, "frequency_cm-1": 48, "speed_km_per_s": 4.2, "lifetime_ps": 18, "percent_of_heat": 1.5}, {"branch": 2, "at": "q = (0, 1/5, 0)", "equivalent_wavevectors": 2, "frequency_cm-1": 35, "speed_km_per_s": 4.1, "lifetime_ps": 30, "percent_of_heat": 1.5}, {"branch": 1, "at": "q = (1/9, 0, −1/11)", "equivalent_wavevectors": 2, "frequency_cm-1": 33, "speed_km_per_s": 4.5, "lifetime_ps": 30, "percent_of_heat": 1.4}], "heat_capacity_weighted_anharmonic_linewidth_percent_of_frequency": 2.6, "cubic_forces_at_classical_thermal_displacements_percent_of_harmonic": 16, "four_phonon_percent_of_heat_carrying_phonons_scattering": 14, "tunnelling_percent_of_conductivity": 7}, "ground_state": {"method": "r²SCAN", "program": "dft", "energy_above_hull_meV_per_atom": 0, "magnetic_order": "antiferromagnetic"}, "notes_on_the_results": {"notes": ["The direction of the lowest principal value lies 8° from c.", "The conductivity would be 20% higher without four-phonon scattering, and 1% lower in the relaxation-time approximation.", "Our own correction for the longest sound waves, which phono3py's mesh samples poorly, gives 11% of the conductivity.", "The grains' walls are taken to scatter every phonon. The conductivity in grains includes 0.49 W/(m K) of tunnelling, which was calculated again with the walls' scattering added to the modes' widths. The values by axis within one grain include tunnelling.", "Tunnelling isn't calculated again for the mean values without four-phonon scattering and with one isotope of each element, but is held at 0.49 W/(m K).", "By the fitted force constants, the lowest optical mode at Γ is 123 cm⁻¹, with 79% of its kinetic energy on Cu and 13% on As; and the lowest mode of the waves that double the cell, at q = (0, 0, 1/2), is 35 cm⁻¹, moving the atoms mostly along b, with 60% of its kinetic energy on As and 40% on O (27% on O2 and 13% on O1). Under 40 cm⁻¹ the fit can be off by tens of cm⁻¹, and can hide a weak instability. A mode can be low because its atoms are heavy, so these shares needn't show which atom is held most loosely. But a separate calculation by frozen waves gave 20 cm⁻¹ for the lowest mode of the waves that double the cell. So at least one of the two calculations is off there, and the conductivity may be too.", "A separate calculation of its harmonic spectrum, by frozen waves, found no imaginary mode at its own wavevectors.", "The remaining notes are on the crystal's structure and ground state.", "The crystal's relaxation began in space group P-31m with 9 atoms in the primitive cell, and didn't keep that symmetry.", "Learned potentials relaxed some other structures of this formula and put them higher, and DFT didn't calculate them, so one may still be lower.", "Against the structure on which the magnetic orders were first compared, the lowest one's relaxation strains the crystal by up to 6.8% and shifts atoms by up to 0.12 Å.", "Without a U, the gap in r²SCAN of a compound with moments on an open d shell can be several times too narrow."]}, "run_times": {"this_property": ["Drawing of randomly displaced supercells: 3 s on 4 vCPUs (AMD EPYC).", "r²SCAN single point, 82 runs (spin-polarised): from 17 s (54 atoms, 12 k-points) to 1.9 min (90 atoms, 3×3×3 k-mesh) on 16 vCPUs (AMD EPYC), summing to 47 min.", "PBEsol+U single point, 5 runs (18 atoms, spin-polarised): from 6 s (36 k-points, light settings) to 41 s (224 k-points) on 4 vCPUs (Intel Xeon), summing to 81 s.", "PBEsol+U search for the lowest filling of the orbitals, 2 runs (18 atoms, spin-polarised, light settings): 2 s (18 k-points) and 30 s (20 k-points) on 4 vCPUs (AMD EPYC 9R45).", "PBEsol+U relaxation (18 atoms, 60 k-points, spin-polarised, 7 steps): 43 s on 4 vCPUs (Intel Xeon Platinum 8259CL).", "PBEsol+U single point with band energies, 2 runs (18 atoms, 224 k-points, spin-polarised): 37 s (bands at 129 k-points) and 75 s (bands at 35 k-points) on 4 vCPUs (Intel Xeon).", "PBEsol+U DFPT permittivity and Born charges with their ground state (18 atoms, 90 k-points, 480-point k-mesh for the field's response in a reduced basis, spin-polarised): 2.6 min on one H100 GPU.", "phono3py and FourPhonon, phonon Boltzmann transport with three-phonon scattering and randomly sampled four-phonon processes, after a fit of force constants to given forces (9 atoms, 990 three-phonon q-points): 7.2 min on 16 vCPUs (AMD EPYC).", "Together these used 15 vCPU-hours and 2.6 min of an H100."]}}